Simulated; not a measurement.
{"formula": "Pt5AlP", "space_group": "P4/mmm", "property": "Seebeck coefficient against doping and temperature", "of": {"carriers": "electrons"}, "method": {"name": "Boltzmann equation at a constant relaxation time, on r²SCAN's bands with spin–orbit coupling", "program": "The DFT code and BoltzTraP2 26.3.1", "known_error": "In our tests on six undoped semimetals at 300 K, it had the wrong sign in four, and missed the measured coefficients by 9 to 177 μV/K. In later tests with the DFT code on ScAs and WSi₂, whose bands overlap by over 1 eV, it had the right signs, and missed their small coefficients by up to 7 μV/K. Our only test on a doped crystal whose bands overlap by over 0.1 eV in r²SCAN was Cu₃SbSe₄, which is really a semiconductor, and there it missed measured coefficients by up to 340 μV/K."}, "notes": ["Each mass is that of one parabolic band with as many electrons and the same conductivity or Seebeck coefficient. Those are of the electrons alone, and count the undoped crystal's own among them.", "The values without an axis are for grains of all orientations side by side.", "While one sign of carrier conducts, the coefficient depends on how the relaxation time changes with energy, and not on its length. The second set of values has scattering in proportion to the density of states, which in doped crystals missed measurements by more, nearly always falling short, and sometimes had the wrong sign. Among undoped semimetals it had the measured sign in CoSi, NbP, NbAs, TaAs and ScAs, but on r²SCAN's bands not in Fe₂VAl.", "Doping only moves the Fermi level in the static crystal's bands, which is crude at 10²¹ per cm³. Phonon drag and polarons are left out, and whether the crystal can be so doped or so heated isn't calculated."], "caution": "Some of these results are doubtful; see the notes after them.", "structure": {"cell": {"a": 3.915, "c": 6.829}, "sites": [["Pt", "1a", 0, 0, 0], ["Pt", "4i", 0, 0.5, 0.2874], ["Al", "1c", 0.5, 0.5, 0], ["P", "1b", 0, 0, 0.5]], "relaxed_in": "r²SCAN", "starting_structure": "a calculated one from the Materials Project"}, "values": {"net_doping_per_cm3": [1e+18, 1e+19, 1e+20, 1e+21], "seebeck_coefficient_microvolt_per_K": {"300 K": [-2, -2, -2, -6], "600 K": [-3, -3, -4, -12], "900 K": [-4, -4, -5, -16]}, "seebeck_coefficient_with_scattering_by_density_of_states_microvolt_per_K": {"300 K": [-6, -6, -3, 16], "600 K": [0, 1, 2, 20], "900 K": [4, 4, 6, 20]}, "seebeck_coefficient_by_axis_microvolt_per_K": {"a": {"300 K": [0, 0, -1, -8], "600 K": [1, 1, -1, -12], "900 K": [1, 1, -1, -15]}, "c": {"300 K": [-4, -4, -4, -5], "600 K": [-7, -7, -8, -10], "900 K": [-12, -12, -12, -16]}}, "conductivity_over_relaxation_time_1e18_per_ohm_m_s": {"300 K": [170, 170, 170, 180], "600 K": [170, 170, 170, 180], "900 K": [180, 180, 180, 190]}, "conductivity_over_relaxation_time_by_axis_1e18_per_ohm_m_s": {"a": {"300 K": [150, 150, 150, 160], "600 K": [150, 150, 150, 160], "900 K": [160, 160, 160, 160]}, "c": {"300 K": [220, 220, 220, 230], "600 K": [220, 220, 220, 230], "900 K": [220, 220, 220, 240]}}, "undoped_seebeck_coefficient_microvolt_per_K": {"300 K": -2, "600 K": -2, "900 K": -4}, "undoped_seebeck_coefficient_with_scattering_by_density_of_states_microvolt_per_K": {"300 K": -6, "600 K": 0, "900 K": 4}, "undoped_seebeck_coefficient_by_axis_microvolt_per_K": {"a": {"300 K": 0, "600 K": 1, "900 K": 1}, "c": {"300 K": -4, "600 K": -7, "900 K": -12}}, "undoped_conductivity_over_relaxation_time_1e18_per_ohm_m_s": {"300 K": 170, "600 K": 170, "900 K": 180}, "undoped_conductivity_over_relaxation_time_by_axis_1e18_per_ohm_m_s": {"a": {"300 K": 150, "600 K": 150, "900 K": 160}, "c": {"300 K": 220, "600 K": 220, "900 K": 220}}, "undoped_carriers_of_each_sign_per_cm3": {"300 K": 1.3e+21, "600 K": 1.4e+21, "900 K": 1.5e+21}, "fermi_level_above_the_conduction_band_bottom_eV": {"300 K": [0.55, 0.55, 0.56, 0.67], "600 K": [0.55, 0.55, 0.56, 0.66], "900 K": [0.55, 0.55, 0.56, 0.65]}, "conductivity_mass_in_electron_masses": {"300 K": [0.59, 0.59, 0.6, 0.66], "600 K": [0.6, 0.6, 0.61, 0.67], "900 K": [0.62, 0.62, 0.62, 0.68]}, "seebeck_mass_in_electron_masses": {"300 K": [0.75, 0.75, 0.79, 1.2], "600 K": [0.81, 0.82, 0.85, 1.2], "900 K": [0.93, 0.93, 0.96, 1.3]}, "highest_power_factor_over_relaxation_time_1e10_W_per_m_K2_s": {"300 K": 0.75, "600 K": 2.4, "900 K": 4.7}, "doping_at_that_power_factor_per_cm3": {"300 K": 1e+21, "600 K": 1e+21, "900 K": 1e+21}, "seebeck_coefficient_at_that_power_factor_microvolt_per_K": {"300 K": -6, "600 K": -12, "900 K": -16}, "overlap_of_these_bands_eV": 1.18}, "ground_state": {"method": "r²SCAN", "program": "dft", "energy_above_hull_meV_per_atom": 0, "magnetic_order": "none"}, "notes_on_the_results": {"notes": ["The undoped crystal's own electrons and holes change the coefficient by 10 μV/K or more up to 10²¹ per cm³ at 300 K, up to 10²¹ at 600 K and up to 10²¹ at 900 K, and the second set's often at heavier doping and lower temperature too. Those values hang on the overlap, and on giving electrons and holes the same relaxation time. r²SCAN can close a real gap. HSE06 gives these bands no gap.", "The bands have an overlap of 1.18 eV, against an overlap of 1.26 eV without spin–orbit coupling. A narrow gap or an overlap can change much with the method, and these results with it.", "Within 0.3 eV of their bottom, the conduction bands have minima at a point near k = (0.5, 0.4, 0) (4 valleys). Here k is in the reciprocal axes of the conventional cell. Valleys with a barrier of under 15 meV between them count as one.", "BoltzTraP2 interpolated the bands from 809 k-points that symmetry leaves distinct, and misses further points in and around the overlap by about 7 meV.", "If the real crystal has a gap, even HSE06 may leave it too narrow or closed, since the structure was relaxed without one, which can move the bonds that set it.", "The undoped values hang on the overlap, and the coefficient above all on the assumption that electrons and holes have the same relaxation time. At 900 K the two sets disagree even in its sign, so the bands alone don't settle it.", "The highest power factor is sought among the dopings of 10¹⁷ to 10²¹ per cm³ that give the coefficient the carriers' own sign, and leave the Fermi level within 0.5 eV of the overlap. At 300, 600 and 900 K it is still rising at one of those limits. At 300, 600 and 900 K its coefficient is under 100 μV/K in size, so the carriers' own conduction of heat would leave a poor thermoelectric."]}, "run_times": {"this_property": ["r²SCAN+SOC single point with band energies, 4 runs (7 atoms, 486 k-points): from 10 s (bands at 50 k-points) to 26 s (bands at 261 k-points) on 16 vCPUs (AMD EPYC), summing to 82 s.", "BoltzTraP2, band interpolation and Boltzmann transport (7 atoms, 10 bands, 809 irreducible k-points): 35 s on 4 vCPUs (Intel Xeon).", "BoltzTraP2, band interpolation and search for valleys (7 atoms, 10 bands, 809 irreducible k-points): 30 s on 4 vCPUs (Intel Xeon).", "Together these used 26 vCPU-minutes."]}}